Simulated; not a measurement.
{"formula": "CuAg5", "space_group": "Cm", "property": "electric field gradients and quadrupole couplings", "method": {"name": "r²SCAN", "program": "dft", "known_error": "In our tests on 74 crystals, 83 quadrupole couplings of various elements lay typically 10% from the measured ones, and within 25% four times in five, though small ones can be far off."}, "notes": ["The gradients are for atoms at rest. Vzz is the tensor's principal value of largest size. A coupling is the size of eQVzz/h, for the isotope's tabulated quadrupole moment Q (Stone, IAEA, INDC(NDS)-0833, 2021). A site's number counts its element's sites in the structure's order."], "caution": "Some of these results are doubtful; see the notes after them.", "values": {"sites": {"Cu": {"Vzz_1e21_V_per_m2": -0.23, "asymmetry": 0.25, "Vzz_axis": "towards a neighbouring Ag", "isotope": "63Cu", "quadrupole_coupling_size_MHz": 1.22, "highest_NQR_line_MHz": 0.617}, "Ag1": {"Vzz_1e21_V_per_m2": 0.6, "asymmetry": 0.69}, "Ag2": {"Vzz_1e21_V_per_m2": 0.99, "asymmetry": 0.18}, "Ag3": {"Vzz_1e21_V_per_m2": 0.95, "asymmetry": 0.45}, "Ag4": {"Vzz_1e21_V_per_m2": -0.59, "asymmetry": 0.09}, "Ag5": {"Vzz_1e21_V_per_m2": null}}}, "structure": {"cell": {"a": 10.554, "b": 2.875, "c": 6.765, "beta": 106.24}, "sites": [["Cu", "2a", 0, 0, 0], ["Ag", "2a", 0.0496, 0, 0.6024], ["Ag", "2a", 0.3379, 0, 0.6833], ["Ag", "2a", 0.3903, 0, 0.2555], ["Ag", "2a", 0.6677, 0, 0.3289], ["Ag", "2a", 0.7087, 0, 0.9384]], "relaxed_in": "r²SCAN", "starting_structure": "a calculated one from the Alexandria database"}, "ground_state": {"method": "r²SCAN", "program": "dft", "energy_above_hull_meV_per_atom": 66, "magnetic_order": "none"}, "notes_on_the_results": {"notes": ["In 10²¹ V/m², Vzz comes out as −0.2 (asymmetry 0.56) at Ag5. That isn't given as a value, since it changes much with the k-points.", "At Cu, a coarser mesh of k-points changes the gradient by 22%.", "By Löwdin's projections, Cu's d orbitals hold 9.85 electrons, and dxy + dx²−y² − (dxz + dyz)/2 − dz² is 0.00, with z along the axis of Vzz. These counts move charge from anions to cations, so they compare only between sites with like neighbours, and to about 0.03 electron. A positive imbalance makes Vzz more positive, but uneven p orbitals, which aren't counted, often outweigh it.", "At Ag1, Ag2, Ag3 and Ag4, a coarser mesh of k-points may change the gradient by up to a quarter, or by 0.04 × 10²¹ V/m² where it is small.", "The remaining notes are on the crystal's structure and ground state.", "Another structure of this formula, one from OQMD in space group P4/mmm, lies 22 meV per atom below the crystal."]}, "run_times": {"this_property": ["r²SCAN single point with electric field gradients, 2 runs (6 atoms): 27 s (1,800 k-points) and 53 s (3,840 k-points) on 16 vCPUs (Intel Xeon).", "r²SCAN single point (6 atoms, 972 k-points): 62 s on 4 vCPUs (Intel Xeon).", "Together these used 25 vCPU-minutes."]}}